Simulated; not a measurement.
{"material": "amorphous Zn₀.₈Hf₀.₂O₁.₂ on GaN", "family": "amorphous insulators on GaN and silicon carbide", "design": {"channel": "GaN", "host": "Zn", "guest": "Hf", "share": 0.2, "nitrogen": 0}, "what": "one cell of amorphous Zn₀.₈Hf₀.₂O₁.₂", "formula": "Hf12Zn48O72", "method": "Quenched from the melt with the learned potential PET-MAD, which also gave the vibrations, and relaxed with its cell in r²SCAN (our DFT code). The gap with vibrations is from one snapshot, so its difference from the gap at rest is noisy. A gap is at Γ. It passes over one filled level for every 20 anions, and up to as many empty ones that are spread over fewer than ten atoms. The optical permittivity is from r²SCAN in VASP.", "check_against_measurements": {"summary": "Barriers for holes were compared with 18 photoemission values from three groups, mostly of simple oxides on GaN. A change of insulator within one group's values was 0.63 eV off, against 1.03 eV for predicting no change, but among the metal oxides alone it was hardly better than predicting no change. Barriers for electrons failed the same check (1.6 eV off, no better than no change), and oxynitrides, the interface's own dipole and the other properties are unchecked.", "properties": {"barrier for holes": {"bar": "missed, with an error in a change of 0.63 eV, where 0.5 was allowed and predicting no change gives 1.03", "least_change_taken_as_resolved": "0.65 eV"}}, "failed": {"barrier for electrons": "an error in a change of 1.63 eV, against a bar of 0.50 and 1.60 for predicting no change"}}, "known_limit": "Against 12 measured cases on GaN and SiC, ten of this method's conduction edges were within about 0.8 eV, as often high as low. MgO's was about 3 eV too low, and that of an oxide of Al and Ti 1.5 eV too high. So a change in the barrier for electrons between insulators was no better than predicting none.", "caveats": ["By our own rule, a cell is partly crystallised if its cations' strongest Bragg peak is over half a perfect crystal's. Glassy ones have 0.15 to 0.4 of it, and some lie between.", "The hybrid's gaps of these glasses can miss those of real films by about 2 eV either way. Silica's is 9.9 eV against a measured 8.9 (Afanas'ev and Stesmans, 2000), and MgO's barriers on GaN are 2.3 eV for holes and 0.1 for electrons, against a measured 1.2 and 2.8 (Supardan and colleagues, 2019)."], "quench_ps": 15.6, "partly_crystallised": false, "density_g_cm3": 6.547, "optical_permittivity_zz": 4.072, "gap_ev": {"r2scan": 2.119, "hse06": 3.322, "dielectric_dependent_pbe0": 4.007, "dielectric_dependent_pbe0_with_vibrations": 3.839}, "cations": {"Hf": {"anions_around": 5.833, "median_bond_angstrom": 2.101}, "Zn": {"anions_around": 4.062, "median_bond_angstrom": 1.988}}, "largest_force_left_ev_angstrom": 0.051, "structure_from_learned_potential": {"lattice_angstrom": [[11.756, 0.0, 0.0], [0.0, 11.756, 0.0], [0.0, 0.0, 11.756]], "sites_fractional": [["Zn", 0.1563, 0.296, 0.0049], ["Zn", 0.3211, 0.4122, 0.6429], ["O", 0.3727, 0.0281, 0.4964], ["O", 0.3428, 0.5573, 0.7035], ["O", 0.7049, 0.454, 0.6916], ["O", 0.9944, 0.6933, 0.3449], ["Zn", 0.8469, 0.6781, 0.4132], ["Zn", 0.5712, 0.4121, 0.505], ["Zn", 0.0374, 0.8341, 0.4533], ["O", 0.7611, 0.9482, 0.6998], ["O", 0.2023, 0.8673, 0.1373], ["Hf", 0.9496, 0.1187, 0.3699], ["O", 0.5635, 0.1653, 0.2784], ["Zn", 0.7136, 0.2059, 0.5982], ["O", 0.9937, 0.6821, 0.9925], ["O", 0.3025, 0.5279, 0.4563], ["Zn", 0.3476, 0.3595, 0.4185], ["O", 0.07, 0.1561, 0.4929], ["Zn", 0.8059, 0.0717, 0.7997], ["O", 0.3118, 0.9449, 0.9006], ["O", 0.7976, 0.2308, 0.7433], ["O", 0.4465, 0.3329, 0.5814], ["O", 0.4844, 0.4239, 0.359], ["Zn", 0.5952, 0.9873, 0.2798], ["O", 0.2288, 0.44, 0.9643], ["O", 0.0424, 0.9356, 0.9123], ["O", 0.6986, 0.3126, 0.47], ["Zn", 0.4406, 0.8298, 0.9499], ["Zn", 0.2799, 0.6469, 0.5837], ["O", 0.7533, 0.7654, 0.5597], ["Zn", 0.6635, 0.7281, 0.1953], ["Zn", 0.9279, 0.8392, 0.9882], ["Hf", 0.3267, 0.8777, 0.7293], ["O", 0.185, 0.1765, 0.899], ["O", 0.8216, 0.5434, 0.4934], ["Hf", 0.7089, 0.601, 0.6091], ["Zn", 0.6337, 0.806, 0.4486], ["Zn", 0.182, 0.8532, 0.962], ["Zn", 0.1106, 0.3197, 0.5037], ["Zn", 0.0281, 0.3804, 0.2456], ["O", 0.1212, 0.6709, 0.5278], ["O", 0.383, 0.7429, 0.8171], ["Zn", 0.7651, 0.4843, 0.1037], ["Hf", 0.2695, 0.5752, 0.8717], ["O", 0.3908, 0.1588, 0.7943], ["Zn", 0.8259, 0.8956, 0.2546], ["Hf", 0.7175, 0.2515, 0.3093], ["Zn", 0.0527, 0.4119, 0.7258], ["O", 0.4837, 0.7651, 0.4124], ["Zn", 0.9446, 0.1915, 0.6352], ["O", 0.0694, 0.0924, 0.2524], ["Zn", 0.5271, 0.0244, 0.5643], ["O", 0.7938, 0.6454, 0.1331], ["O", 0.3215, 0.116, 0.1239], ["Hf", 0.1483, 0.5978, 0.3736], ["O", 0.1303, 0.6148, 0.1988], ["O", 0.094, 0.4375, 0.3886], ["O", 0.9984, 0.2158, 0.0344], ["O", 0.6972, 0.3789, 0.2104], ["O", 0.5686, 0.6081, 0.2436], ["O", 0.2865, 0.7188, 0.3333], ["Zn", 0.0375, 0.1045, 0.9223], ["O", 0.3536, 0.5559, 0.2065], ["Hf", 0.7585, 0.3756, 0.8289], ["Zn", 0.0871, 0.9306, 0.2312], ["Zn", 0.2063, 0.1813, 0.2281], ["Zn", 0.7303, 0.6625, 0.9073], ["Hf", 0.281, 0.7018, 0.149], ["O", 0.4868, 0.9236, 0.6901], ["O", 0.5679, 0.5785, 0.5172], ["Zn", 0.5449, 0.4494, 0.2048], ["Zn", 0.3031, 0.4277, 0.118], ["O", 0.2305, 0.6927, 0.9857], ["O", 0.6372, 0.6843, 0.7559], ["O", 0.9014, 0.293, 0.3433], ["O", 0.4601, 0.359, 0.0967], ["O", 0.9317, 0.4254, 0.8533], ["Zn", 0.4985, 0.2615, 0.7215], ["Zn", 0.9382, 0.3665, 0.0082], ["O", 0.7778, 0.2974, 0.9979], ["O", 0.7461, 0.7714, 0.3332], ["O", 0.9774, 0.0906, 0.7607], ["Zn", 0.2375, 0.1797, 0.7396], ["Zn", 0.4183, 0.1232, 0.3604], ["Hf", 0.9637, 0.6585, 0.1562], ["Zn", 0.3349, 0.1086, 0.9505], ["O", 0.5908, 0.1312, 0.6708], ["O", 0.1605, 0.8021, 0.7595], ["O", 0.4356, 0.5409, 0.9089], ["Zn", 0.351, 0.9526, 0.144], ["Zn", 0.6526, 0.1914, 0.9642], ["O", 0.5717, 0.9111, 0.8967], ["O", 0.4181, 0.7999, 0.1056], ["Hf", 0.3426, 0.8685, 0.4157], ["O", 0.8108, 0.1201, 0.2408], ["Zn", 0.5174, 0.0503, 0.8187], ["O", 0.8381, 0.1265, 0.5157], ["O", 0.8968, 0.657, 0.7313], ["Zn", 0.4728, 0.196, 0.1313], ["Zn", 0.8509, 0.1562, 0.0828], ["O", 0.9816, 0.8683, 0.6098], ["O", 0.3177, 0.8042, 0.574], ["O", 0.778, 0.0644, 0.9628], ["Zn", 0.5263, 0.4208, 0.9556], ["O", 0.7025, 0.5099, 0.9458], ["Zn", 0.9705, 0.5887, 0.8663], ["O", 0.1902, 0.3186, 0.6584], ["Zn", 0.2098, 0.0711, 0.4935], ["Zn", 0.0565, 0.6837, 0.6772], ["O", 0.1182, 0.5552, 0.776], ["O", 0.5925, 0.313, 0.8515], ["Zn", 0.6924, 0.9265, 0.0047], ["Zn", 0.4898, 0.6209, 0.7747], ["O", 0.4259, 0.9659, 0.291], ["O", 0.9537, 0.8436, 0.1579], ["O", 0.6774, 0.9008, 0.166], ["O", 0.5175, 0.1138, 0.9963], ["O", 0.6371, 0.9763, 0.4472], ["O", 0.9695, 0.3499, 0.5986], ["O", 0.2838, 0.2166, 0.3781], ["O", 0.172, 0.3318, 0.1685], ["Zn", 0.6277, 0.8529, 0.7515], ["Zn", 0.843, 0.8064, 0.7058], ["O", 0.9141, 0.948, 0.3901], ["Zn", 0.8675, 0.3925, 0.4764], ["Hf", 0.0667, 0.9438, 0.7317], ["O", 0.1725, 0.921, 0.3988], ["O", 0.2065, 0.0196, 0.6746], ["Hf", 0.4467, 0.6034, 0.3614], ["O", 0.9416, 0.4719, 0.1361], ["Zn", 0.792, 0.9638, 0.5273], ["O", 0.7869, 0.811, 0.9135]]}, "structure_after_r2scan": {"lattice_angstrom": [[11.936, -0.255, -0.056], [-0.255, 11.707, 0.058], [-0.056, 0.058, 11.681]], "sites_fractional": [["Zn", 0.1697, 0.2895, 0.0043], ["Zn", 0.3273, 0.4196, 0.6048], ["O", 0.3755, 0.0307, 0.497], ["O", 0.3478, 0.5498, 0.7055], ["O", 0.7155, 0.4556, 0.6929], ["O", 0.999, 0.7035, 0.356], ["Zn", 0.8456, 0.6848, 0.4144], ["Zn", 0.542, 0.3834, 0.4857], ["Zn", 0.028, 0.8526, 0.447], ["O", 0.7603, 0.942, 0.6966], ["O", 0.192, 0.8602, 0.1362], ["Hf", 0.9481, 0.1275, 0.3732], ["O", 0.5613, 0.1606, 0.2739], ["Zn", 0.7107, 0.2089, 0.604], ["O", 0.9996, 0.6994, 0.0019], ["O", 0.3038, 0.5388, 0.4685], ["Zn", 0.2931, 0.3671, 0.3334], ["O", 0.0712, 0.1576, 0.493], ["Zn", 0.8058, 0.067, 0.7989], ["O", 0.3084, 0.9353, 0.908], ["O", 0.8026, 0.2318, 0.7478], ["O", 0.4467, 0.3216, 0.6005], ["O", 0.4512, 0.413, 0.3482], ["Zn", 0.5843, 0.9834, 0.2746], ["O", 0.2389, 0.4321, 0.959], ["O", 0.04, 0.9392, 0.911], ["O", 0.6804, 0.3034, 0.469], ["Zn", 0.4361, 0.8221, 0.953], ["Zn", 0.2759, 0.6483, 0.6], ["O", 0.7483, 0.7531, 0.5577], ["Zn", 0.6706, 0.7212, 0.1995], ["Zn", 0.9209, 0.8481, 0.9873], ["Hf", 0.3238, 0.8846, 0.7327], ["O", 0.1823, 0.1768, 0.889], ["O", 0.8102, 0.5426, 0.4862], ["Hf", 0.6909, 0.5897, 0.596], ["Zn", 0.6299, 0.808, 0.4477], ["Zn", 0.1673, 0.8361, 0.9556], ["Zn", 0.1091, 0.3221, 0.5043], ["Zn", 0.0809, 0.4266, 0.2074], ["O", 0.1147, 0.6397, 0.548], ["O", 0.3737, 0.7396, 0.8157], ["Zn", 0.7791, 0.4725, 0.1049], ["Hf", 0.2768, 0.5723, 0.8686], ["O", 0.392, 0.1516, 0.802], ["Zn", 0.8178, 0.9107, 0.2551], ["Hf", 0.7177, 0.2453, 0.312], ["Zn", 0.0619, 0.4208, 0.7215], ["O", 0.4756, 0.7643, 0.4232], ["Zn", 0.9415, 0.2001, 0.6394], ["O", 0.0598, 0.093, 0.2497], ["Zn", 0.5255, 0.0283, 0.57], ["O", 0.8011, 0.6318, 0.1583], ["O", 0.3211, 0.1131, 0.1132], ["Hf", 0.1508, 0.603, 0.3892], ["O", 0.1193, 0.6061, 0.2097], ["O", 0.1301, 0.4269, 0.3736], ["O", 0.0107, 0.2158, 0.0364], ["O", 0.6976, 0.3773, 0.2173], ["O", 0.5619, 0.6069, 0.2464], ["O", 0.2768, 0.7207, 0.3369], ["Zn", 0.0338, 0.1068, 0.9181], ["O", 0.3404, 0.5552, 0.2108], ["Hf", 0.7695, 0.3785, 0.8293], ["Zn", 0.085, 0.9334, 0.2269], ["Zn", 0.2028, 0.1668, 0.2169], ["Zn", 0.7441, 0.661, 0.8857], ["Hf", 0.2717, 0.7006, 0.1511], ["O", 0.483, 0.9186, 0.6912], ["O", 0.555, 0.5574, 0.5032], ["Zn", 0.5526, 0.4449, 0.216], ["Zn", 0.3365, 0.4374, 0.094], ["O", 0.2281, 0.6792, 0.9881], ["O", 0.6341, 0.6801, 0.7452], ["O", 0.888, 0.2901, 0.3546], ["O", 0.4778, 0.3608, 0.0909], ["O", 0.9407, 0.4292, 0.8516], ["Zn", 0.5061, 0.2607, 0.7362], ["Zn", 0.952, 0.3632, 0.004], ["O", 0.7913, 0.3014, 0.0076], ["O", 0.7448, 0.7784, 0.3374], ["O", 0.9743, 0.0888, 0.7561], ["Zn", 0.2481, 0.192, 0.7328], ["Zn", 0.4209, 0.1266, 0.3582], ["Hf", 0.9626, 0.671, 0.1656], ["Zn", 0.3181, 0.0995, 0.9442], ["O", 0.5937, 0.1275, 0.6847], ["O", 0.1556, 0.8094, 0.7712], ["O", 0.4433, 0.5459, 0.9194], ["Zn", 0.3441, 0.9487, 0.1396], ["Zn", 0.6673, 0.1935, 0.9724], ["O", 0.5679, 0.9027, 0.8969], ["O", 0.409, 0.7969, 0.11], ["Hf", 0.3385, 0.8708, 0.4197], ["O", 0.809, 0.114, 0.2415], ["Zn", 0.52, 0.0504, 0.8339], ["O", 0.835, 0.1341, 0.5205], ["O", 0.8993, 0.6686, 0.7575], ["Zn", 0.4756, 0.1952, 0.1201], ["Zn", 0.8612, 0.1553, 0.0878], ["O", 0.988, 0.8595, 0.6101], ["O", 0.3003, 0.8082, 0.5786], ["O", 0.7858, 0.0644, 0.9643], ["Zn", 0.5497, 0.4358, 0.9524], ["O", 0.7157, 0.5107, 0.9452], ["Zn", 0.9859, 0.5922, 0.8825], ["O", 0.1929, 0.3274, 0.6543], ["Zn", 0.2129, 0.0794, 0.4829], ["Zn", 0.0516, 0.6921, 0.6862], ["O", 0.1223, 0.5618, 0.785], ["O", 0.6057, 0.313, 0.8606], ["Zn", 0.6862, 0.9283, 0.0074], ["Zn", 0.4869, 0.6257, 0.7761], ["O", 0.4181, 0.9637, 0.2888], ["O", 0.9443, 0.8512, 0.1644], ["O", 0.6698, 0.8972, 0.1686], ["O", 0.5384, 0.1044, 0.0033], ["O", 0.6303, 0.9782, 0.4486], ["O", 0.973, 0.3587, 0.5945], ["O", 0.2809, 0.2014, 0.3652], ["O", 0.207, 0.3328, 0.17], ["Zn", 0.6234, 0.8519, 0.7505], ["Zn", 0.8417, 0.8029, 0.6921], ["O", 0.905, 0.9567, 0.3993], ["Zn", 0.8617, 0.3957, 0.4776], ["Hf", 0.0679, 0.9496, 0.73], ["O", 0.1724, 0.9254, 0.396], ["O", 0.2095, 0.0237, 0.6755], ["Hf", 0.4412, 0.6014, 0.3647], ["O", 0.9526, 0.4753, 0.125], ["Zn", 0.782, 0.9739, 0.526], ["O", 0.777, 0.8114, 0.9293]]}, "run_times": ["r²SCAN and HSE06 on the channel's crystal in our DFT code (4 atoms): 11 s on 16 vCPUs (Intel Xeon).", "melt, quench and vibrations of the glass with PET-MAD, 6 runs (132 atoms): 2,299 to 7,343 s each on 4 vCPUs (AMD EPYC).", "r²SCAN relaxation of the glass in our DFT code, 6 runs (132 atoms): 140 to 523 s each on 16 vCPUs (AMD EPYC, Intel Xeon).", "levels of the glass in our DFT code, once with HSE06 and twice with dielectric-dependent PBE0, 6 runs (132 atoms): 691 to 1,113 s each on 16 vCPUs (AMD EPYC, Intel Xeon).", "melt and quench of the insulator on the channel with PET-MAD, 10 runs (309 atoms): 831 to 2,383 s each on 16 vCPUs (AMD EPYC, Intel Xeon).", "r²SCAN relaxation of the stack in our DFT code, 10 runs (399 atoms): 593 to 1,968 s each on 16 vCPUs (AMD EPYC, Intel Xeon)."]}